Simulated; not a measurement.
{"material": "monolayer GeS on TaS₂", "family": "contacts to monolayer semiconductors", "design": {"channel": "GeS", "contact": "TaS2", "face": null}, "system": "monolayer GeS on TaS₂", "channel": "GeS", "contact": "TaS₂", "contact_structure": "2H", "contact_face": "(0001)", "method": "One unstrained sheet on a slab of the contact, relaxed in r²SCAN+rVV10 by our DFT code, with 0.1 eV of Gaussian smearing, from a structure that the learned potential PET-MAD had chosen and relaxed. The free sheet's HSE06 band edges, with spin–orbit shifts from r²SCAN in VASP, are placed by the electrostatic potential at the sheet's innermost atoms. The values are the cells' weighted mean.", "check_against_measurements": {"summary": "Against published spectra of 18 monolayers on clean conductors (such as those of Bruix et al.), hole barriers were 0.20 eV off (root mean square, and 0.64 at worst), and the change from one channel to another 0.13 eV off, while three monolayer transistors' electron barriers (Xing et al. and Liu et al.) were 0.16 to 0.63 eV under the calculated ones. The change from one contact to another is much less sure: in those spectra it was 0.23 eV off, no better than predicting no change (0.20), and in devices, mostly of thicker flakes that were calculated as one sheet, it was 0.34 eV off against 0.42, a gain that rests on one laboratory's series, with only 5 of 14 large calculated changes measured at half their size or more. One more measured contact gave no result, as its relaxation didn't settle. A later comparison, with one spectrum each of MoSSe, WSSe, PtTe₂, phosphorene, arsenene and PbI₂ (such as that of Sakano et al.), was worse: their hole barriers were 0.38 eV off (0.73 for phosphorene), and a change of channel 0.41 eV, against 0.73 for predicting none. Beyond those, only the dichalcogenides of Mo and W, PtSe₂, InSe and GaSe were compared. The other properties, the metallic compounds and most of the other contacts weren't.", "properties": {"electron barrier": {"bar": "missed, with an error of 0.23 eV in a change of contact in spectra, against 0.20 for predicting no change, though it met the bar in devices and, over all the spectra, for a change of channel", "least_change_taken_as_resolved": "0.45 eV"}, "hole barrier": {"bar": "missed, with an error of 0.23 eV in a change of contact in spectra, against 0.20 for predicting no change, though it met the bar in devices and, over all the spectra, for a change of channel", "least_change_taken_as_resolved": "0.45 eV"}}, "failed": {"a barrier's change between two contacts, against spectra": "an error in a change of 0.23 eV, against a bar of 0.40 and 0.20 for predicting no change, though it beat that against devices"}}, "limits": "This is an ideal, clean and static contact to an undoped sheet, unlike a metal that is evaporated straight onto one. The free sheet's edges are moved rigidly, which leaves out the contact's screening of the gap and the mixing of their states. Barriers read from transistors can be far lower. Only pure Fe, Co and Ni have spin, and no charge density wave is looked for, though a contact's free top layer can relax into one. The sheet can shift one thin slab's work function by up to about 0.3 eV.", "definitions": "The electron barrier is the sheet's conduction edge less the Fermi level, and the hole barrier the Fermi level less its valence edge. The spacing is between the two facing planes of atoms. The work of separation parts the two without letting either relax.", "free_sheet": {"structure": "puckered", "lattice_A": [3.532, 4.607], "ionisation_energy_eV": 5.555, "electron_affinity_eV": 3.155}, "values": {"electron_barrier_eV": 2.178, "hole_barrier_eV": 0.221, "work_function_of_slab_underside_eV": 6.103, "vacuum_level_change_on_adding_sheet_eV": -0.725, "rigid_work_of_separation_J_per_m2": 0.376, "spacing_between_outer_planes_A": 2.966}, "cells": [{"contact_thickness": "2 layers", "contact_strains": [0.0195, -0.0264], "area_A2": 113.91, "weight": 1, "values": {"electron_barrier_eV": 2.178, "hole_barrier_eV": 0.221, "work_function_of_slab_underside_eV": 6.103, "vacuum_level_change_on_adding_sheet_eV": -0.725, "rigid_work_of_separation_J_per_m2": 0.376, "spacing_between_outer_planes_A": 2.966}, "largest_force_eV_per_A": 0.036, "structure_from_learned_potential": {"cell_A": [[3.532, 9.213, 0.0], [-10.597, 4.607, 0.0], [0.0, 0.0, 29.068]], "symbols": ["Ge", "Ge", "S", "S", "Ge", "Ge", "S", "S", "Ge", "Ge", "S", "S", "Ge", "Ge", "S", "S", "Ge", "Ge", "S", "S", "Ge", "Ge", "S", "S", "Ge", "Ge", "S", "S", "S", "S", "S", "S", "S", "S", "S", "S", "S", "S", "S", "S", "Ta", "Ta", "Ta", "Ta", "Ta", "Ta", "Ta", "Ta", "Ta", "Ta", "Ta", "Ta", "S", "S", "S", "S", "S", "S", "S", "S", "S", "S", "S", "S", "S", "S", "S", "S", "S", "S", "S", "S", "S", "S", "S", "S", "Ta", "Ta", "Ta", "Ta", "Ta", "Ta", "Ta", "Ta", "Ta", "Ta", "Ta", "Ta", "S", "S", "S", "S", "S", "S", "S", "S", "S", "S", "S", "S"], "positions_A": [[-10.017, 14.802, 19.345], [-8.25, 17.143, 22.032], [-10.013, 15.548, 21.68], [-8.234, 17.832, 19.732], [-9.99, 19.471, 19.415], [-8.234, 21.766, 22.041], [-9.999, 20.154, 21.76], [-8.237, 22.392, 19.723], [-6.481, 14.85, 19.377], [-4.714, 17.138, 22.068], [-6.48, 15.541, 21.731], [-4.707, 17.79, 19.758], [-6.457, 19.423, 19.4], [-4.695, 21.762, 22.01], [-6.465, 20.16, 21.724], [-4.706, 22.432, 19.707], [-2.949, 10.152, 19.328], [-1.184, 12.54, 21.994], [-2.942, 10.942, 21.646], [-1.168, 13.253, 19.702], [-2.938, 14.875, 19.405], [-1.177, 17.148, 22.061], [-2.941, 15.538, 21.762], [-1.175, 17.767, 19.741], [-2.939, 19.371, 19.352], [-1.172, 21.754, 21.985], [-2.935, 20.156, 21.664], [-1.171, 22.46, 19.693], [-5.244, 2.379, 16.38], [-7.309, 5.066, 16.377], [0.053, 0.076, 16.382], [-2.011, 2.763, 16.378], [-4.078, 5.451, 16.379], [-6.141, 8.142, 16.39], [1.22, 3.149, 16.382], [-0.843, 5.834, 16.385], [-2.898, 8.527, 16.393], [-4.949, 11.206, 16.386], [2.401, 6.215, 16.388], [0.346, 8.909, 16.387], [-3.765, 3.537, 14.822], [-5.832, 6.24, 14.825], [-9.069, 5.856, 14.824], [-0.531, 3.924, 14.822], [-2.594, 6.619, 14.828], [-4.656, 9.303, 14.83], [-7.893, 8.917, 14.825], [0.646, 6.995, 14.833], [-1.416, 9.689, 14.828], [-7.002, 3.15, 14.826], [-6.709, 11.979, 14.833], [-1.709, 0.862, 14.824], [-5.252, 2.375, 13.266], [-7.312, 5.065, 13.276], [0.048, 0.071, 13.279], [-2.013, 2.76, 13.264], [-4.076, 5.451, 13.274], [-6.137, 8.14, 13.271], [1.223, 3.147, 13.266], [-0.839, 5.835, 13.275], [-2.899, 8.522, 13.277], [-4.959, 11.205, 13.272], [2.4, 6.217, 13.275], [0.341, 8.903, 13.279], [-5.593, 4.223, 10.12], [-7.654, 6.91, 10.12], [-0.294, 1.92, 10.12], [-2.355, 4.607, 10.12], [-4.416, 7.294, 10.12], [-6.476, 9.981, 10.12], [0.883, 4.991, 10.12], [-1.178, 7.678, 10.12], [-3.238, 10.365, 10.12], [-5.299, 13.052, 10.12], [2.061, 8.062, 10.12], [0.0, 10.749, 10.12], [-3.827, 3.455, 8.566], [-5.888, 6.142, 8.566], [-9.126, 5.758, 8.566], [-0.589, 3.839, 8.566], [-2.649, 6.526, 8.566], [-4.71, 9.213, 8.566], [-7.948, 8.83, 8.566], [0.589, 6.91, 8.566], [-1.472, 9.597, 8.566], [-7.065, 3.071, 8.566], [-6.771, 11.901, 8.566], [-1.766, 0.768, 8.566], [-5.593, 4.223, 7.0], [-7.654, 6.91, 7.0], [-0.294, 1.92, 7.0], [-2.355, 4.607, 7.0], [-4.416, 7.294, 7.0], [-6.476, 9.981, 7.0], [0.883, 4.991, 7.0], [-1.178, 7.678, 7.0], [-3.238, 10.365, 7.0], [-5.299, 13.052, 7.0], [2.061, 8.062, 7.0], [0.0, 10.749, 7.0]]}, "structure_after_dft": {"cell_A": [[3.532, 9.213, 0.0], [-10.597, 4.607, 0.0], [0.0, 0.0, 29.068]], "symbols": ["Ge", "Ge", "S", "S", "Ge", "Ge", "S", "S", "Ge", "Ge", "S", "S", "Ge", "Ge", "S", "S", "Ge", "Ge", "S", "S", "Ge", "Ge", "S", "S", "Ge", "Ge", "S", "S", "S", "S", "S", "S", "S", "S", "S", "S", "S", "S", "S", "S", "Ta", "Ta", "Ta", "Ta", "Ta", "Ta", "Ta", "Ta", "Ta", "Ta", "Ta", "Ta", "S", "S", "S", "S", "S", "S", "S", "S", "S", "S", "S", "S", "S", "S", "S", "S", "S", "S", "S", "S", "S", "S", "S", "S", "Ta", "Ta", "Ta", "Ta", "Ta", "Ta", "Ta", "Ta", "Ta", "Ta", "Ta", "Ta", "S", "S", "S", "S", "S", "S", "S", "S", "S", "S", "S", "S"], "positions_A": [[-10.028, 14.815, 19.263], [-8.235, 17.126, 21.94], [-10.003, 15.542, 21.592], [-8.221, 17.838, 19.639], [-9.974, 19.47, 19.335], [-8.232, 21.762, 21.937], [-9.993, 20.149, 21.674], [-8.244, 22.408, 19.615], [-6.482, 14.863, 19.29], [-4.703, 17.119, 21.972], [-6.469, 15.526, 21.641], [-4.698, 17.802, 19.658], [-6.449, 19.423, 19.324], [-4.695, 21.775, 21.892], [-6.459, 20.168, 21.637], [-4.71, 22.442, 19.582], [-2.957, 10.165, 19.257], [-1.167, 12.54, 21.892], [-2.936, 10.954, 21.559], [-1.154, 13.257, 19.599], [-2.923, 14.882, 19.319], [-1.17, 17.133, 21.97], [-2.932, 15.525, 21.674], [-1.175, 17.786, 19.647], [-2.938, 19.379, 19.284], [-1.163, 21.77, 21.872], [-2.931, 20.176, 21.58], [-1.166, 22.471, 19.575], [-5.239, 2.367, 16.333], [-7.314, 5.052, 16.304], [0.06, 0.06, 16.311], [-2.01, 2.755, 16.334], [-4.095, 5.44, 16.314], [-6.151, 8.13, 16.347], [1.214, 3.14, 16.34], [-0.861, 5.825, 16.331], [-2.903, 8.511, 16.343], [-4.951, 11.197, 16.337], [2.39, 6.209, 16.339], [0.351, 8.892, 16.329], [-3.755, 3.528, 14.767], [-5.831, 6.253, 14.753], [-9.064, 5.867, 14.757], [-0.524, 3.92, 14.766], [-2.603, 6.616, 14.76], [-4.669, 9.276, 14.777], [-7.897, 8.904, 14.771], [0.631, 6.97, 14.77], [-1.425, 9.666, 14.778], [-6.999, 3.127, 14.77], [-6.716, 11.947, 14.774], [-1.71, 0.859, 14.77], [-5.239, 2.362, 13.218], [-7.309, 5.044, 13.22], [0.056, 0.053, 13.23], [-2.006, 2.752, 13.21], [-4.082, 5.433, 13.213], [-6.142, 8.14, 13.206], [1.222, 3.145, 13.204], [-0.85, 5.823, 13.211], [-2.899, 8.519, 13.219], [-4.952, 11.193, 13.219], [2.395, 6.208, 13.216], [0.348, 8.891, 13.23], [-5.593, 4.223, 10.253], [-7.654, 6.91, 10.253], [-0.294, 1.92, 10.253], [-2.355, 4.607, 10.253], [-4.416, 7.294, 10.253], [-6.476, 9.981, 10.253], [0.883, 4.991, 10.253], [-1.178, 7.678, 10.253], [-3.238, 10.365, 10.253], [-5.299, 13.052, 10.253], [2.061, 8.062, 10.253], [0.0, 10.749, 10.253], [-3.827, 3.455, 8.7], [-5.888, 6.142, 8.7], [-9.126, 5.758, 8.7], [-0.589, 3.839, 8.7], [-2.649, 6.526, 8.7], [-4.71, 9.213, 8.7], [-7.948, 8.83, 8.7], [0.589, 6.91, 8.7], [-1.472, 9.597, 8.7], [-7.065, 3.071, 8.7], [-6.771, 11.901, 8.7], [-1.766, 0.768, 8.7], [-5.593, 4.223, 7.138], [-7.654, 6.91, 7.138], [-0.294, 1.92, 7.138], [-2.355, 4.607, 7.138], [-4.416, 7.294, 7.138], [-6.476, 9.981, 7.138], [0.883, 4.991, 7.138], [-1.178, 7.678, 7.138], [-3.238, 10.365, 7.138], [-5.299, 13.052, 7.138], [2.061, 8.062, 7.138], [0.0, 10.749, 7.138]]}}], "notes_on_the_results": {"notes": ["in the slab's own method the sheet's valence edge lies at +0.00 eV from the Fermi level, so with 0.1 eV of smearing holes enter that band and hold the Fermi level there; the hole barrier uses HSE06's edge with its spin–orbit shift, which lies at −0.22 eV from that one"]}, "run_times": ["starting structure from the learned potential PET-MAD (100 atoms): 67 s on 16 vCPUs (AMD EPYC).", "r²SCAN+rVV10 relaxation in our DFT code (100 atoms): 206 s on 60 vCPUs (AMD EPYC).", "r²SCAN+rVV10 single point in our DFT code (100 atoms): 135 s on 60 vCPUs (AMD EPYC).", "r²SCAN+rVV10 single points on the whole and its two parts in our DFT code (100 atoms): 83 s on 60 vCPUs (AMD EPYC)."]}